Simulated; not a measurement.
{"formula": "Pb3(AsO4)2", "space_group": "P2_1/c", "property": "phonon spectrum", "method": {"name": "harmonic phonons by finite displacements in r²SCAN", "program": "The DFT code for the forces and phonopy 4.13 for the interpolation, with our own scripts for the force constants and sums", "known_error": "In our tests of r²SCAN on insulators without moments, the highest optical frequency at Γ, without any longitudinal shift, was typically 1.3% from the measured one (91 crystals) and the entropy at 298 K 1.2% (62), with nine in ten within about 6 and 4%, but one soft polar mode was 30% too low."}, "notes": ["The force constants are from frozen waves at 8 distinct wavevectors, on a superlattice that is at least 12 Å across.", "The LO–TO splitting is from Born charges and ε∞ found by perturbation theory with r²SCAN.", "The optical frequencies at Γ are without the shift of the longitudinal modes.", "The sums over the modes are given whether or not the crystal survives to each temperature, and leave out anharmonicity and thermal expansion.", "An instability between the calculated wavevectors could be missed, as could a weak one to a uniform strain.", "The Debye temperature is that of a Debye spectrum with the same mean frequency, and can lie far from the usual one, which rests on the sound waves.", "The dispersion's lines are in the reciprocal axes of the conventional cell, and run from Γ up to the wave that doubles the primitive cell. A point with * is interpolated, which is least sure for the lowest branches, and can make a real mode imaginary. At ζ = 0 the longitudinal modes have their shift for that direction.", "Wavevectors q are in the reciprocal axes of the conventional cell.", "The vibrations are calculated without spin–orbit coupling, which can shift them with such heavy atoms.", "The remaining notes are on the crystal's structure and ground state.", "The gap in r²SCAN is typically 20 to 30% too narrow, by our tests.", "With spin–orbit coupling a gap in r²SCAN is usually too narrow, so it needn't be nearer the real one than the gap without."], "caution": "Some of these results are doubtful; see the notes after them.", "values": {"has_imaginary_modes": null, "highest_frequency_cm-1": 881, "optical_frequencies_at_gamma_cm-1": [38, 41, 45, 49, 49, 49, 56, 57, 68, 68, 72, 75, 76, 79, 86, 86, 92, 92, 96, 108, 117, 118, 119, 123, 130, 131, 146, 156, 156, 160, 164, 166, 179, 179, 199, 209, 213, 214, 214, 287, 299, 305, 317, 320, 330, 333, 343, 347, 354, 379, 380, 382, 398, 407, 407, 415, 428, 429, 446, 723, 729, 747, 753, 755, 757, 763, 772, 794, 804, 809, 815, 823, 833, 841, 842], "highest_longitudinal_frequency_at_gamma_cm-1": 881, "frequencies_at_zone_boundary_cm-1": {"q = (0, 1/2, 1/2)": [16, 16, 38, 38, 44, 44, 44, 44, 53, 53, 56, 56, 69, 69, 72, 72, 79, 79, 86, 86, 86, 86, 99, 99, 117, 117, 135, 135, 135, 135, 148, 148, 168, 168, 185, 185, 198, 198, 198, 198, 226, 226, 295, 295, 317, 317, 318, 318, 346, 346, 376, 376, 379, 379, 396, 396, 406, 406, 424, 424, 449, 449, 733, 733, 739, 739, 760, 760, 776, 776, 803, 803, 813, 813, 827, 827, 858, 858], "q = (1/2, 0, 0)": [31, 32, 40, 42, 45, 48, 48, 49, 52, 58, 62, 62, 64, 65, 71, 79, 87, 88, 89, 97, 97, 103, 111, 122, 122, 125, 137, 144, 148, 153, 154, 162, 163, 169, 169, 178, 191, 191, 195, 202, 210, 214, 279, 292, 311, 320, 327, 331, 334, 350, 352, 357, 383, 385, 399, 403, 403, 415, 426, 430, 433, 435, 725, 736, 741, 757, 766, 772, 774, 778, 799, 804, 813, 819, 824, 825, 837, 878], "q = (0, 0, 1/2)": [32, 32, 34, 34, 43, 43, 46, 46, 48, 48, 61, 61, 66, 66, 74, 74, 81, 81, 90, 90, 96, 96, 115, 115, 121, 121, 129, 129, 149, 149, 153, 153, 172, 172, 178, 178, 181, 181, 209, 209, 229, 229, 293, 293, 314, 314, 325, 325, 340, 340, 357, 357, 378, 378, 396, 396, 413, 413, 431, 431, 441, 441, 737, 737, 743, 743, 761, 761, 766, 766, 808, 808, 813, 813, 827, 827, 858, 858], "q = (1/2, 1/2, 1/2)": [32, 32, 37, 37, 46, 46, 48, 48, 57, 57, 58, 58, 62, 62, 77, 77, 81, 81, 89, 89, 93, 93, 104, 104, 129, 129, 135, 135, 152, 152, 156, 156, 166, 166, 177, 177, 197, 197, 199, 199, 217, 217, 307, 307, 310, 310, 323, 323, 348, 348, 366, 366, 375, 375, 390, 390, 404, 404, 431, 431, 443, 443, 733, 733, 742, 742, 776, 776, 782, 782, 806, 806, 815, 815, 833, 833, 837, 837], "q = (0, 1/2, 0)": [34, 34, 38, 38, 45, 45, 53, 53, 55, 55, 58, 58, 66, 66, 73, 73, 81, 81, 86, 86, 94, 94, 110, 110, 117, 117, 130, 130, 136, 136, 154, 154, 165, 165, 173, 173, 192, 192, 210, 210, 216, 216, 296, 296, 315, 315, 331, 331, 337, 337, 360, 360, 388, 388, 392, 392, 410, 410, 428, 428, 446, 446, 726, 726, 750, 750, 758, 758, 780, 780, 799, 799, 820, 820, 831, 831, 846, 846], "q = (1/2, 0, 1/2)": [36, 36, 42, 42, 45, 45, 46, 46, 52, 52, 65, 65, 71, 71, 72, 72, 79, 79, 94, 94, 104, 104, 118, 118, 122, 122, 138, 138, 144, 144, 164, 164, 168, 168, 176, 176, 200, 200, 202, 202, 204, 204, 286, 286, 316, 316, 328, 328, 343, 343, 362, 362, 382, 382, 397, 397, 405, 405, 422, 422, 441, 441, 734, 734, 753, 753, 770, 770, 780, 780, 802, 802, 810, 810, 823, 823, 854, 854], "q = (1/2, 1/2, 0)": [38, 38, 41, 41, 48, 48, 50, 50, 53, 53, 60, 60, 71, 71, 76, 76, 80, 80, 88, 88, 100, 100, 104, 104, 122, 122, 133, 133, 142, 142, 157, 157, 170, 170, 182, 182, 185, 185, 201, 201, 216, 216, 306, 306, 310, 310, 332, 332, 348, 348, 361, 361, 367, 367, 399, 399, 413, 413, 420, 420, 446, 446, 727, 727, 755, 755, 765, 765, 784, 784, 806, 806, 813, 813, 826, 826, 848, 848]}, "dispersion_cm-1": {"(ζ, 0, 0)": {"ζ = 0": [0, 0, 0, 38, 41, 47, 49, 49, 50, 56, 57, 68, 71, 72, 75, 76, 86, 86, 90, 91, 92, 98, 116, 117, 119, 123, 130, 131, 146, 156, 156, 160, 164, 166, 175, 179, 186, 199, 209, 213, 214, 222, 287, 299, 305, 317, 320, 330, 337, 343, 354, 355, 380, 382, 398, 404, 407, 415, 418, 427, 429, 446, 729, 729, 747, 753, 755, 757, 771, 774, 804, 805, 809, 815, 823, 841, 842, 878], "ζ = 1/4*": [18, 22, 39, 40, 44, 46, 46, 48, 52, 56, 61, 64, 68, 69, 71, 77, 82, 89, 93, 94, 96, 98, 114, 118, 121, 123, 128, 139, 148, 152, 155, 162, 166, 169, 174, 178, 188, 195, 201, 211, 212, 215, 282, 294, 309, 321, 325, 327, 336, 345, 352, 358, 381, 384, 398, 403, 406, 415, 422, 427, 430, 444, 726, 734, 743, 756, 759, 768, 772, 774, 802, 807, 812, 813, 823, 835, 841, 878], "ζ = 1/2": [31, 32, 40, 42, 45, 48, 48, 49, 52, 58, 62, 62, 64, 65, 71, 79, 87, 88, 89, 97, 97, 103, 111, 122, 122, 125, 137, 144, 148, 153, 154, 162, 163, 169, 169, 178, 191, 191, 195, 202, 210, 214, 279, 292, 311, 320, 327, 331, 334, 350, 352, 357, 383, 385, 399, 403, 403, 415, 426, 430, 433, 435, 725, 736, 741, 757, 766, 772, 774, 778, 799, 804, 813, 819, 824, 825, 837, 878]}, "(0, ζ, 0)": {"ζ = 0": [0, 0, 0, 40, 41, 45, 49, 49, 49, 57, 57, 68, 71, 75, 76, 79, 81, 86, 91, 91, 92, 96, 108, 117, 118, 119, 125, 131, 143, 146, 156, 156, 160, 166, 179, 179, 197, 199, 209, 213, 214, 218, 289, 299, 305, 317, 320, 333, 339, 343, 347, 354, 379, 382, 398, 400, 407, 407, 415, 429, 446, 454, 723, 729, 750, 753, 757, 763, 771, 783, 794, 804, 815, 823, 830, 833, 842, 853], "ζ = 1/4*": [25, 25, 32, 37, 42, 43, 48, 50, 52, 57, 61, 63, 64, 71, 72, 77, 78, 86, 86, 94, 95, 98, 108, 111, 120, 125, 128, 129, 135, 138, 154, 155, 161, 170, 174, 176, 188, 202, 206, 213, 215, 218, 294, 303, 308, 310, 322, 334, 338, 346, 351, 353, 383, 385, 394, 402, 406, 408, 418, 435, 441, 452, 724, 728, 750, 753, 754, 765, 770, 785, 796, 802, 816, 822, 831, 832, 843, 851], "ζ = 1/2": [34, 34, 38, 38, 45, 45, 53, 53, 55, 55, 58, 58, 66, 66, 73, 73, 81, 81, 86, 86, 94, 94, 110, 110, 117, 117, 130, 130, 136, 136, 154, 154, 165, 165, 173, 173, 192, 192, 210, 210, 216, 216, 296, 296, 315, 315, 331, 331, 337, 337, 360, 360, 388, 388, 392, 392, 410, 410, 428, 428, 446, 446, 726, 726, 750, 750, 758, 758, 780, 780, 799, 799, 820, 820, 831, 831, 846, 846]}, "(0, 0, ζ)": {"ζ = 0": [0, 0, 0, 38, 41, 45, 49, 49, 52, 56, 57, 68, 68, 72, 75, 76, 86, 86, 86, 91, 92, 100, 117, 117, 119, 123, 130, 131, 146, 153, 156, 156, 160, 164, 178, 179, 187, 199, 209, 213, 214, 228, 287, 299, 309, 317, 320, 330, 333, 343, 348, 354, 380, 382, 397, 398, 407, 415, 427, 429, 446, 447, 729, 738, 747, 753, 755, 757, 764, 771, 804, 809, 815, 818, 823, 841, 842, 863], "ζ = 1/4*": [16, 19, 33, 40, 42, 44, 45, 45, 52, 52, 55, 66, 68, 70, 73, 74, 83, 85, 88, 90, 92, 98, 115, 119, 120, 123, 127, 130, 149, 150, 152, 157, 164, 171, 174, 180, 186, 188, 209, 211, 222, 229, 289, 297, 312, 316, 321, 329, 337, 341, 351, 356, 379, 380, 394, 403, 404, 419, 424, 433, 442, 446, 732, 739, 743, 749, 757, 761, 764, 770, 805, 810, 813, 816, 824, 833, 851, 862], "ζ = 1/2": [32, 32, 34, 34, 43, 43, 46, 46, 48, 48, 61, 61, 66, 66, 74, 74, 81, 81, 90, 90, 96, 96, 115, 115, 121, 121, 129, 129, 149, 149, 153, 153, 172, 172, 178, 178, 181, 181, 209, 209, 229, 229, 293, 293, 314, 314, 325, 325, 340, 340, 357, 357, 378, 378, 396, 396, 413, 413, 431, 431, 441, 441, 737, 737, 743, 743, 761, 761, 766, 766, 808, 808, 813, 813, 827, 827, 858, 858]}}, "density_of_states": {"bin_width_cm-1": 50, "percent_of_modes": [10, 18, 11, 10, 5, 2, 8, 7, 8, 0, 0, 0, 0, 0, 4, 6, 9, 1]}, "mean_frequency_cm-1": 316, "mean_frequency_by_element_cm-1": {"Pb": 71, "As": 319, "O": 407}, "debye_temperature_of_the_mean_frequency_K": 606, "widest_gap_cm-1": 269, "branch_groups": [{"branches": 42, "range_cm-1": [0, 229], "kinetic_energy_percent": {"Pb": 42, "O": 41, "As": 16}}, {"branches": 20, "range_cm-1": [279, 454], "kinetic_energy_percent": {"O": 85, "As": 14}}, {"branches": 16, "range_cm-1": [723, 881], "kinetic_energy_percent": {"O": 85, "As": 15}}], "zero_point_energy_meV_per_atom": 58.7, "vibrational_free_energy_meV_per_atom": {"50 K": 58, "100 K": 54, "200 K": 37, "298 K": 11, "600 K": -103, "1000 K": -311}, "vibrational_entropy_J_per_K_mol_atoms": {"50 K": 4.8, "100 K": 11.2, "200 K": 21.1, "298 K": 28.4, "600 K": 43.5, "1000 K": 55.7}, "isochoric_heat_capacity_J_per_K_mol_atoms": {"50 K": 6.9, "100 K": 11.7, "200 K": 16.9, "298 K": 19.7, "600 K": 23.1, "1000 K": 24.2}, "isochoric_specific_heat_at_298_K_J_per_g_K": 0.285, "mean_on_site_force_constant_N_per_m": {"Pb": 90, "As": 746, "O": 221}, "rms_displacement_along_one_axis_at_298_K_Å": null, "rms_displacement_along_one_axis_at_0_K_Å": null, "rms_displacement_by_axis_at_298_K_Å": null}, "measured": ["Measured on Pb3(AsO4)2 (phase not stated): heat capacity 65.5 cal/(mol K) (286 to 370 K).", "Measured on Pb3(AsO4)2 (phase not stated): heat capacity 65.5 cal/(mol K), or 21.1 J/(K·mol of atoms) (single crystal, 286 to 370 K, constant value given for the temperature range).", "Measured on Pb3(AsO4)2 (phase not stated): heat capacity 65.5 cal/(mol K) (single crystal, 286 to 370 K, constant value given for the temperature range)."], "structure": {"cell": {"a": 7.511, "b": 6.221, "c": 9.434, "beta": 114.78}, "sites": [["Pb", "2a", 0, 0, 0], ["Pb", "4e", 0.3776, 0.0882, 0.7873], ["As", "4e", 0.2028, 0.5181, 0.9026], ["O", "4e", 0.0359, 0.0354, 0.7203], ["O", "4e", 0.255, 0.201, 0.5233], ["O", "4e", 0.2799, 0.7378, 0.0162], ["O", "4e", 0.3195, 0.0306, 0.2844]], "relaxed_in": "r²SCAN", "starting_structure": "a measured one from the Crystallography Open Database"}, "ground_state": {"method": "r²SCAN", "program": "dft", "energy_above_hull_meV_per_atom": 0, "magnetic_order": "none"}, "notes_on_the_results": {"notes": ["The zone's boundary is listed only where a wave doubles the cell. The softest mode there has 57% of its kinetic energy on Pb and 40% on O. O moves furthest.", "A mode at Γ or on the zone's boundary is too soft, beside the calculation's noise, to be sure of its frequency or that it's real, so the displacements are unsettled and may be far off, and the sums at 50 to 200 K are less sure than the rest."]}, "run_times": {"this_property": ["r²SCAN single point (26 atoms, 32 k-points): 27 s on 4 vCPUs (AMD EPYC).", "r²SCAN single point, 185 runs: from 8 s (26 atoms, 32 k-points) to 39 s (52 atoms, 16 k-points) on 16 vCPUs, summing to 56 min.", "r²SCAN DFPT permittivity and Born charges with their ground state (26 atoms, 24 k-points, further k-points of its own for the field's response): 29 s on 16 vCPUs (AMD EPYC).", "phonopy, phonon spectrum and thermal properties from given force constants (26 atoms): 7 s on 4 vCPUs (AMD EPYC).", "phonopy, phonon density of states from given force constants (26 atoms): 3 s on 4 vCPUs (AMD EPYC).", "phonopy, phonon dispersion from given force constants (26 atoms): 2 s on 4 vCPUs (AMD EPYC).", "Together these used 15 vCPU-hours."]}}